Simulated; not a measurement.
{"material": "PtCoO₂ on c-BN(001)", "family": "contacts to nitride semiconductors", "design": {"semiconductor": "c-BN", "face": "(001)", "contact": "PtCoO2"}, "name": "PtCoO₂ on c-BN(001)", "semiconductor": "c-BN", "semiconductor_face": "(001)", "contact": "PtCoO2", "contact_structure": "delafossite", "contact_space_group": "R-3m", "spin": "none, so any magnetic order is left out", "terminating_element": null, "segregated_element": null, "method": "Periodic cells of alternating semiconductor and contact, each with two interfaces and its own orientation of the contact, which takes the strain. The learned potential PET-MAD chose each cell's endings and arrangement. Our DFT code then relaxed all but the semiconductor's middle in r²SCAN (PAW, 480 eV). A barrier joins r²SCAN's Fermi level to the bulk's HSE06 band edges through the electrostatic potential in that middle, with spin–orbit coupling in the valence edge. It and the interface energy are means of the cell's two interfaces. The interface energy is against the bulk semiconductor and the strained contact, whose strain energy is the learned potential's, at the chemical potentials given, which are in the middle of any range that is left free, and against the pure element for any added atoms. That with no reservoir has each cell at the potentials that favour it least, of those that the two crystals allow. A relaxation has settled once its forces are under 0.12 eV/Å and the next step promises under 0.03 eV, or once they are under 0.35 eV/Å and two steps have gained under 0.03 eV.", "check_against_measurements": {"summary": "This method failed its comparison with measurements on such contacts. Against published electron barriers of 13 contacts on GaN and AlN, it was 1.16 eV off (root mean square), though studies of n-type and p-type layers differ by more than that among themselves. Within one study, the difference between two contacts was 1.00 eV off, which is worse than the 0.42 eV of predicting none. AlGaN₂, BN, most compounds and interface energies are unchecked. That comparison came before the search was made to favour stoichiometric faces, and a rerun of most of its cases was still worse than predicting none. The calculated gaps of GaN and AlN are 3.15 and 5.61 eV, against a measured 3.43 (Liu et al., MRS Proceedings) and 6.02 (Physical Review B 82, 075208, 2010). So these values are this method's, and aren't known to be a real contact's.", "properties": {}}, "notes": ["every interface is clean and at 0 K; the search lets the outer 3 to 4 Å of each crystal mix, which for a reactive metal can take up most or all of the contact, as that may be only 11 Å thick", "the search is short and can miss the lowest arrangement, and the barriers have no image lowering or band bending", "the k-mesh is shifted to leave out the zone's centre, so states at a band's very edge aren't sampled; a negative barrier means that the Fermi level lies in the band, and its size is rough", "VASP supplied the band edges' small steps from the k-mesh to the true extrema, and the spin–orbit shift", "in choosing the cells, any more or less N than a stoichiometric face has was priced at whichever end of the semiconductor's range of chemical potentials favours it least"], "caution": "Some of these results are doubtful; see the notes after them.", "electron_barrier_eV": 4.27, "hole_barrier_eV": 1.51, "hse06_band_gap_eV": 5.78, "interface_energy_J_per_m2": -1.22, "interface_energy_with_no_reservoir_J_per_m2": 2.19, "values_are": "means over the cells", "cells_without_a_result": 0, "barrier_standard_error_eV": 0.27, "barrier_standard_error_is": "from the 0.27 eV by which such a contact's cells usually scatter", "chemical_potentials_against_the_elements_eV": {"B": -1.32, "N": -1.32, "Pt": -1.44, "Co": -1.44, "O": -0.72}, "cells": [{"contact_face": "(0001)", "contact_strains_percent": [4.6, 3.5], "area_angstrom2": 52.2, "formula": "B87Co14N80O37Pt14", "electron_barrier_eV": 4.27, "hole_barrier_eV": 1.51, "interface_energy_J_per_m2": -1.22, "rough_electron_barriers_at_the_semiconductors_upper_and_lower_faces_from_the_field_in_its_middle_eV": [4.42, 4.12], "k_mesh": [6, 4, 1], "largest_force_eV_per_angstrom": 0.266, "relaxation_settled": true, "thickest_mixed_layer_angstrom": 0.0, "contact_atoms": 65, "contact_atoms_over_3.6_angstrom_from_the_semiconductors": 29, "structure_from_the_learned_potential": {"lattice_angstrom": [[-5.11, 0.0, 0.0], [-2.555, -10.22, 0.0], [-1.329, 4.096, 31.925]], "species": ["O", "O", "O", "O", "O", "O", "O", "Co", "Co", "Co", "Co", "Co", "Co", "Co", "O", "O", "O", "O", "O", "O", "O", "O", "B", "B", "B", "B", "B", "B", "B", "N", "N", "N", "N", "N", "N", "N", "N", "B", "B", "B", "B", "B", "B", "B", "B", "N", "N", "N", "N", "N", "N", "N", "N", "B", "B", "B", "B", "B", "B", "B", "B", "N", "N", "N", "N", "N", "N", "N", "N", "B", "B", "B", "B", "B", "B", "B", "B", "N", "N", "N", "N", "N", "N", "N", "N", "B", "B", "B", "B", "B", "B", "B", "B", "N", "N", "N", "N", "N", "N", "N", "N", "B", "B", "B", "B", "B", "B", "B", "B", "N", "N", "N", "N", "N", "N", "N", "N", "B", "B", "B", "B", "B", "B", "B", "B", "N", "N", "N", "N", "N", "N", "N", "N", "B", "B", "B", "B", "B", "B", "B", "B", "N", "N", "N", "N", "N", "N", "N", "N", "B", "B", "B", "B", "B", "B", "B", "B", "N", "N", "N", "N", "N", "N", "N", "N", "B", "B", "B", "B", "B", "B", "B", "B", "N", "N", "N", "N", "N", "N", "N", "N", "B", "B", "B", "B", "B", "B", "B", "B", "O", "O", "O", "O", "O", "O", "O", "O", "Pt", "Pt", "Pt", "Pt", "Pt", "Pt", "Pt", "O", "O", "O", "O", "O", "O", "O", "Co", "Co", "Co", "Co", "Co", "Co", "Co", "O", "O", "O", "O", "O", "O", "O", "Pt", "Pt", "Pt", "Pt", "Pt", "Pt", "Pt"], "cartesian_positions_angstrom": [[-1.78, -0.84, -12.401], [-1.74, -6.688, -12.33], [-4.267, -2.34, -12.262], [-1.707, -3.597, -12.279], [-6.782, -9.522, -12.224], [-4.188, -8.239, -12.14], [-3.783, -5.236, -12.085], [-5.082, -6.481, -11.888], [-5.094, -4.046, -11.879], [-5.212, -0.846, -11.474], [-5.029, -9.749, -11.357], [-2.147, -5.136, -11.314], [-2.38, -8.016, -11.284], [-2.517, -2.247, -11.306], [-1.115, -1.675, -10.366], [-3.594, -1.055, -10.272], [-2.56, -3.764, -9.937], [-2.531, -6.472, -9.916], [-5.089, -3.82, -9.89], [-5.101, -6.432, -9.87], [-2.582, -9.072, -9.759], [-5.152, -8.922, -9.717], [-3.852, -3.812, -9.094], [-3.857, -6.407, -9.05], [-6.349, -6.423, -9.031], [-1.226, -3.761, -9.028], [-6.406, -8.976, -8.953], [-3.854, -9.012, -8.925], [-3.769, -1.228, -8.922], [-3.822, -2.528, -8.194], [-3.819, -5.102, -8.173], [-6.39, -5.13, -8.166], [-3.827, -7.641, -8.11], [-6.398, -7.672, -8.099], [-3.852, -0.02, -8.079], [-1.266, -2.667, -8.056], [-3.857, -10.139, -8.007], [-2.503, -2.552, -7.249], [-2.551, -5.103, -7.238], [-5.105, -5.111, -7.243], [-5.142, -2.542, -7.249], [-5.105, -7.667, -7.199], [-2.562, -7.66, -7.195], [-0.061, -0.014, -7.201], [-2.521, -0.016, -7.188], [-5.111, -6.382, -6.328], [-2.561, -3.839, -6.322], [-5.094, -3.848, -6.331], [-2.558, -6.378, -6.323], [-2.552, -1.295, -6.303], [-5.117, -1.287, -6.308], [-2.555, -8.929, -6.285], [-5.123, -8.93, -6.286], [-1.271, -3.838, -5.425], [-3.834, -1.29, -5.418], [-3.831, -3.846, -5.424], [-6.388, -6.376, -5.42], [-3.834, -6.378, -5.419], [-1.277, -1.288, -5.408], [-6.392, -8.932, -5.4], [-3.837, -8.935, -5.398], [-3.836, -2.569, -4.514], [-1.277, -5.11, -4.516], [-1.275, -2.563, -4.514], [-6.391, -10.223, -4.512], [-6.388, -7.649, -4.507], [-1.279, -0.003, -4.508], [-3.835, -5.115, -4.507], [-3.836, -7.652, -4.51], [-5.113, -10.221, -3.613], [-5.11, -7.66, -3.608], [-5.112, -5.109, -3.609], [-2.554, -10.221, -3.611], [-2.556, -7.66, -3.61], [-2.554, -5.109, -3.61], [-2.555, -2.559, -3.615], [-5.11, -2.56, -3.611], [-5.11, -8.942, -2.71], [-5.11, -6.387, -2.71], [-5.11, -3.832, -2.71], [-2.555, -8.942, -2.71], [-2.555, -6.387, -2.71], [-2.555, -3.832, -2.71], [-2.555, -1.278, -2.71], [-5.11, -1.278, -2.71], [-1.278, -1.278, -1.807], [-3.832, -8.942, -1.807], [-3.832, -6.387, -1.807], [-3.832, -1.278, -1.807], [-6.387, -8.942, -1.807], [-6.387, -6.387, -1.807], [-1.278, -3.832, -1.807], [-3.832, -3.832, -1.807], [-1.278, 0.0, -0.903], [-3.832, -7.665, -0.903], [-3.832, -5.11, -0.903], [-3.832, 0.0, -0.903], [-6.387, -7.665, -0.903], [-6.387, -5.11, -0.903], [-1.278, -2.555, -0.903], [-3.832, -2.555, -0.903], [-5.11, -2.555, 0.0], [0.0, 0.0, 0.0], [-2.555, -7.665, 0.0], [-2.555, -2.555, 0.0], [-2.555, 0.0, 0.0], [-5.11, -7.665, 0.0], [-5.11, -5.11, 0.0], [-2.555, -5.11, 0.0], [-5.11, -1.278, 0.903], [-2.555, -8.942, 0.903], [-2.555, -6.387, 0.903], [-2.555, -1.278, 0.903], [-5.11, -8.942, 0.903], [-5.11, -6.387, 0.903], [-5.11, -3.832, 0.903], [-2.555, -3.832, 0.903], [-3.832, -3.832, 1.807], [-3.832, -1.278, 1.807], [-6.387, -8.942, 1.807], [-1.278, -3.832, 1.807], [-1.278, -1.278, 1.807], [-3.832, -8.942, 1.807], [-3.832, -6.387, 1.807], [-6.387, -6.387, 1.807], [-3.832, -2.555, 2.71], [-3.832, 0.0, 2.71], [-6.387, -7.665, 2.71], [-1.278, -2.555, 2.71], [-1.278, 0.0, 2.71], [-3.832, -7.665, 2.71], [-3.832, -5.11, 2.71], [-6.387, -5.11, 2.71], [-2.555, -5.109, 3.609], [-2.555, -2.558, 3.609], [-2.555, -0.001, 3.61], [-5.108, -5.112, 3.61], [-5.108, -2.559, 3.61], [0.001, -0.004, 3.608], [-2.554, -7.663, 3.61], [-5.109, -7.664, 3.61], [-5.112, -1.28, 4.506], [-5.111, -3.838, 4.51], [-2.554, -1.279, 4.507], [-2.553, -8.943, 4.503], [-5.114, -8.941, 4.507], [-5.111, -6.39, 4.511], [-2.555, -3.835, 4.508], [-2.556, -6.387, 4.508], [-1.277, -1.273, 5.408], [-3.833, -1.273, 5.408], [-1.278, -3.84, 5.409], [-3.831, -8.942, 5.402], [-6.389, -8.944, 5.411], [-3.831, -3.832, 5.411], [-6.388, -6.392, 5.409], [-3.831, -6.388, 5.411], [-1.276, -2.556, 6.29], [-3.835, -10.21, 6.304], [-3.831, -2.551, 6.302], [-6.387, -10.217, 6.313], [-1.278, -5.121, 6.306], [-3.834, -5.114, 6.308], [-3.832, -7.67, 6.31], [-6.387, -7.667, 6.314], [-2.545, -2.556, 7.195], [-5.116, -2.553, 7.195], [-2.55, 0.001, 7.213], [-0.004, 0.0, 7.209], [-2.553, -5.106, 7.208], [-5.112, -5.105, 7.209], [-2.555, -7.664, 7.214], [-5.107, -7.661, 7.212], [-5.122, -1.276, 8.088], [-2.544, -1.279, 8.088], [-2.543, -3.832, 8.09], [-5.119, -3.829, 8.089], [-2.556, -6.385, 8.116], [-2.556, -8.942, 8.118], [-5.109, -8.937, 8.117], [-5.109, -6.384, 8.116], [-3.832, -1.326, 9.004], [-3.831, -3.78, 9.005], [-1.277, -1.283, 9.017], [-1.274, -3.824, 9.015], [-3.832, -8.932, 9.032], [-6.386, -6.394, 9.026], [-3.831, -6.357, 9.039], [-6.385, -8.969, 9.04], [-3.832, -2.552, 9.737], [-1.278, -2.554, 9.808], [-3.829, -10.202, 9.814], [-6.386, -5.126, 9.809], [-3.831, -7.628, 9.828], [-3.829, -0.055, 9.817], [-6.382, -7.698, 9.827], [-3.827, -5.055, 9.818], [-3.833, -4.533, 11.833], [-1.331, -2.55, 11.857], [-3.831, -0.571, 11.837], [-6.391, -5.289, 11.863], [-3.83, -10.036, 11.869], [-3.849, -7.297, 11.869], [-6.405, -8.03, 11.869], [-3.846, -6.975, 13.832], [-6.404, -5.45, 13.838], [-3.845, -4.057, 13.785], [-3.846, -9.88, 13.848], [-6.409, -8.358, 13.834], [-1.314, -2.548, 13.827], [-3.844, -1.043, 13.792], [-4.704, -5.469, 14.744], [-2.155, -4.014, 14.75], [-4.716, -2.551, 14.72], [-4.705, -8.398, 14.749], [-2.155, -6.932, 14.751], [-2.156, -1.095, 14.761], [-7.266, -9.856, 14.76], [-5.554, -4.01, 15.7], [-3.014, -2.555, 15.641], [-0.451, -1.101, 15.728], [-5.558, -6.926, 15.638], [-3.01, -5.475, 15.681], [-5.566, -9.847, 15.673], [-3.011, -8.388, 15.685], [-3.031, -8.389, 17.674], [-5.614, -6.948, 17.587], [-3.007, -5.448, 17.689], [-0.304, -1.116, 17.785], [-5.579, -9.789, 17.656], [-5.538, -4.088, 17.732], [-3.03, -2.581, 17.63]]}, "structure_relaxed_in_r2scan": {"lattice_angstrom": [[-5.11, 0.0, 0.0], [-2.555, -10.22, 0.0], [-1.364, 4.103, 31.894]], "species": ["O", "O", "O", "O", "O", "O", "O", "Co", "Co", "Co", "Co", "Co", "Co", "Co", "O", "O", "O", "O", "O", "O", "O", "O", "B", "B", "B", "B", "B", "B", "B", "N", "N", "N", "N", "N", "N", "N", "N", "B", "B", "B", "B", "B", "B", "B", "B", "N", "N", "N", "N", "N", "N", "N", "N", "B", "B", "B", "B", "B", "B", "B", "B", "N", "N", "N", "N", "N", "N", "N", "N", "B", "B", "B", "B", "B", "B", "B", "B", "N", "N", "N", "N", "N", "N", "N", "N", "B", "B", "B", "B", "B", "B", "B", "B", "N", "N", "N", "N", "N", "N", "N", "N", "B", "B", "B", "B", "B", "B", "B", "B", "N", "N", "N", "N", "N", "N", "N", "N", "B", "B", "B", "B", "B", "B", "B", "B", "N", "N", "N", "N", "N", "N", "N", "N", "B", "B", "B", "B", "B", "B", "B", "B", "N", "N", "N", "N", "N", "N", "N", "N", "B", "B", "B", "B", "B", "B", "B", "B", "N", "N", "N", "N", "N", "N", "N", "N", "B", "B", "B", "B", "B", "B", "B", "B", "N", "N", "N", "N", "N", "N", "N", "N", "B", "B", "B", "B", "B", "B", "B", "B", "O", "O", "O", "O", "O", "O", "O", "O", "Pt", "Pt", "Pt", "Pt", "Pt", "Pt", "Pt", "O", "O", "O", "O", "O", "O", "O", "Co", "Co", "Co", "Co", "Co", "Co", "Co", "O", "O", "O", "O", "O", "O", "O", "Pt", "Pt", "Pt", "Pt", "Pt", "Pt", "Pt"], "cartesian_positions_angstrom": [[-1.753, -0.852, -12.394], [-1.716, -6.68, -12.323], [-4.234, -2.35, -12.266], [-1.689, -3.586, -12.269], [-6.763, -9.536, -12.236], [-4.154, -8.228, -12.136], [-3.778, -5.237, -12.105], [-5.078, -6.477, -11.867], [-5.088, -4.041, -11.902], [-5.188, -0.867, -11.469], [-5.014, -9.742, -11.376], [-2.156, -5.133, -11.318], [-2.389, -8.038, -11.323], [-2.503, -2.241, -11.289], [-1.099, -1.639, -10.347], [-3.57, -1.047, -10.277], [-2.562, -3.769, -9.945], [-2.533, -6.468, -9.932], [-5.088, -3.811, -9.901], [-5.098, -6.426, -9.876], [-2.581, -9.078, -9.776], [-5.143, -8.918, -9.735], [-3.85, -3.808, -9.094], [-3.855, -6.413, -9.056], [-6.349, -6.428, -9.04], [-1.226, -3.776, -9.035], [-6.399, -8.975, -8.962], [-3.85, -9.005, -8.936], [-3.756, -1.216, -8.922], [-3.823, -2.521, -8.2], [-3.816, -5.104, -8.194], [-6.39, -5.133, -8.184], [-3.826, -7.647, -8.122], [-6.398, -7.671, -8.115], [-3.847, -0.01, -8.082], [-1.268, -2.661, -8.078], [-3.849, -10.151, -8.021], [-2.51, -2.56, -7.247], [-2.553, -5.107, -7.249], [-5.102, -5.106, -7.253], [-5.141, -2.547, -7.246], [-5.108, -7.661, -7.206], [-2.559, -7.66, -7.202], [-0.051, -0.014, -7.198], [-2.518, -0.012, -7.186], [-5.11, -6.374, -6.333], [-2.56, -3.846, -6.33], [-5.096, -3.847, -6.333], [-2.554, -6.376, -6.33], [-2.552, -1.297, -6.315], [-5.113, -1.291, -6.317], [-2.552, -8.929, -6.293], [-5.119, -8.928, -6.296], [-1.275, -3.837, -5.424], [-3.834, -1.29, -5.421], [-3.83, -3.842, -5.425], [-6.388, -6.378, -5.418], [-3.831, -6.378, -5.419], [-1.277, -1.289, -5.416], [-6.389, -8.934, -5.402], [-3.834, -8.938, -5.402], [-3.833, -2.564, -4.519], [-1.276, -5.109, -4.517], [-1.276, -2.56, -4.516], [-6.39, -10.226, -4.516], [-6.388, -7.653, -4.51], [-1.277, -0.006, -4.511], [-3.833, -5.111, -4.514], [-3.832, -7.656, -4.512], [-5.113, -10.222, -3.613], [-5.111, -7.661, -3.609], [-5.11, -5.109, -3.61], [-2.554, -10.222, -3.611], [-2.554, -7.66, -3.608], [-2.555, -5.109, -3.61], [-2.557, -2.559, -3.613], [-5.108, -2.559, -3.612], [-5.11, -8.942, -2.71], [-5.11, -6.387, -2.71], [-5.11, -3.832, -2.71], [-2.555, -8.942, -2.71], [-2.555, -6.387, -2.71], [-2.555, -3.832, -2.71], [-2.555, -1.278, -2.71], [-5.11, -1.278, -2.71], [-1.278, -1.278, -1.807], [-3.832, -8.942, -1.807], [-3.832, -6.387, -1.807], [-3.832, -1.278, -1.807], [-6.387, -8.942, -1.807], [-6.387, -6.387, -1.807], [-1.278, -3.832, -1.807], [-3.832, -3.832, -1.807], [-1.278, 0.0, -0.903], [-3.832, -7.665, -0.903], [-3.832, -5.11, -0.903], [-3.832, 0.0, -0.903], [-6.387, -7.665, -0.903], [-6.387, -5.11, -0.903], [-1.278, -2.555, -0.903], [-3.832, -2.555, -0.903], [-5.11, -2.555, 0.0], [0.0, 0.0, 0.0], [-2.555, -7.665, 0.0], [-2.555, -2.555, 0.0], [-2.555, 0.0, 0.0], [-5.11, -7.665, 0.0], [-5.11, -5.11, 0.0], [-2.555, -5.11, 0.0], [-5.11, -1.278, 0.903], [-2.555, -8.942, 0.903], [-2.555, -6.387, 0.903], [-2.555, -1.278, 0.903], [-5.11, -8.942, 0.903], [-5.11, -6.387, 0.903], [-5.11, -3.832, 0.903], [-2.555, -3.832, 0.903], [-3.832, -3.832, 1.807], [-3.832, -1.278, 1.807], [-6.387, -8.942, 1.807], [-1.278, -3.832, 1.807], [-1.278, -1.278, 1.807], [-3.832, -8.942, 1.807], [-3.832, -6.387, 1.807], [-6.387, -6.387, 1.807], [-3.832, -2.555, 2.71], [-3.832, 0.0, 2.71], [-6.387, -7.665, 2.71], [-1.278, -2.555, 2.71], [-1.278, 0.0, 2.71], [-3.832, -7.665, 2.71], [-3.832, -5.11, 2.71], [-6.387, -5.11, 2.71], [-2.556, -5.109, 3.612], [-2.556, -2.556, 3.611], [-2.556, 0.001, 3.611], [-5.109, -5.11, 3.611], [-5.109, -2.556, 3.611], [0.0, 0.001, 3.611], [-2.555, -7.664, 3.613], [-5.11, -7.663, 3.613], [-5.11, -1.276, 4.511], [-5.11, -3.835, 4.514], [-2.556, -1.276, 4.512], [-2.554, -8.941, 4.516], [-5.111, -8.94, 4.515], [-5.113, -6.387, 4.518], [-2.555, -3.834, 4.515], [-2.553, -6.388, 4.516], [-1.277, -1.274, 5.409], [-3.833, -1.275, 5.415], [-1.277, -3.835, 5.412], [-3.833, -8.941, 5.416], [-6.387, -8.941, 5.419], [-3.833, -3.834, 5.417], [-6.388, -6.388, 5.422], [-3.832, -6.385, 5.416], [-1.278, -2.553, 6.3], [-3.832, -10.215, 6.315], [-3.831, -2.553, 6.314], [-6.387, -10.216, 6.322], [-1.277, -5.114, 6.319], [-3.834, -5.114, 6.323], [-3.832, -7.663, 6.325], [-6.388, -7.665, 6.332], [-2.544, -2.553, 7.207], [-5.12, -2.551, 7.205], [-2.55, -0.002, 7.219], [-0.004, -0.002, 7.22], [-2.552, -5.105, 7.22], [-5.114, -5.104, 7.223], [-2.557, -7.667, 7.231], [-5.108, -7.666, 7.23], [-5.121, -1.276, 8.104], [-2.543, -1.275, 8.104], [-2.544, -3.83, 8.104], [-5.122, -3.827, 8.103], [-2.553, -6.385, 8.134], [-2.555, -8.946, 8.14], [-5.109, -8.946, 8.138], [-5.112, -6.385, 8.135], [-3.832, -1.339, 9.012], [-3.833, -3.776, 9.012], [-1.277, -1.286, 9.024], [-1.278, -3.825, 9.023], [-3.833, -8.934, 9.047], [-6.388, -6.395, 9.045], [-3.832, -6.352, 9.05], [-6.386, -8.98, 9.054], [-3.834, -2.558, 9.764], [-1.278, -2.556, 9.82], [-3.834, -10.202, 9.833], [-6.39, -5.128, 9.829], [-3.833, -7.616, 9.844], [-3.832, -0.074, 9.834], [-6.384, -7.714, 9.845], [-3.832, -5.043, 9.833], [-3.827, -4.507, 11.819], [-1.284, -2.552, 11.843], [-3.828, -0.602, 11.825], [-6.389, -5.301, 11.852], [-3.823, -10.029, 11.86], [-3.829, -7.275, 11.859], [-6.395, -8.058, 11.861], [-3.83, -6.969, 13.812], [-6.387, -5.45, 13.82], [-3.827, -4.046, 13.77], [-3.823, -9.882, 13.835], [-6.393, -8.367, 13.814], [-1.279, -2.551, 13.816], [-3.831, -1.055, 13.78], [-4.684, -5.464, 14.722], [-2.134, -4.014, 14.732], [-4.694, -2.556, 14.707], [-4.688, -8.393, 14.726], [-2.138, -6.934, 14.726], [-2.132, -1.098, 14.743], [-7.241, -9.86, 14.743], [-5.531, -4.016, 15.682], [-2.994, -2.56, 15.626], [-0.419, -1.108, 15.709], [-5.545, -6.925, 15.607], [-2.994, -5.476, 15.651], [-5.541, -9.845, 15.654], [-2.994, -8.39, 15.65], [-3.016, -8.38, 17.641], [-5.613, -6.954, 17.566], [-3.007, -5.45, 17.652], [-0.263, -1.119, 17.742], [-5.581, -9.766, 17.638], [-5.514, -4.099, 17.706], [-3.008, -2.573, 17.612]]}}], "notes_on_the_results": {"notes": ["a negative interface energy may mean that the two crystals gain by reacting, or may come from where a free chemical potential was put in its range. The barrier is that of the arrangements found, and another search could give a different one", "the search could add or remove atoms at the chemical potentials given, as if from a reservoir, and the interface energy includes what that gained; had the two crystals been their only source, with pure elements left over, the same cells would give 2.19 J/m², or less if those elements reacted in turn"]}, "run_times": ["structure search with the learned potential PET-MAD (232 atoms): 1,484 s on 16 vCPUs (AMD EPYC).", "r²SCAN relaxation in our DFT code (232 atoms): 412 s on 16 vCPUs (Intel Xeon).", "r²SCAN single point in our DFT code (232 atoms): 3,271 s on 16 vCPUs (Intel Xeon)."]}